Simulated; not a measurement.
{"formula": "ZnSe", "space_group": "F-43m", "property": "the optical frequencies, with the atoms that move in each", "method": {"name": "lattice dynamics at Γ, starting from the crystal as relaxed in LAK", "program": "VASP 6.6.1", "run_in": "LAK", "as_run": ["VASP calculated the vibrations at Γ from displacements in LAK, for the relaxed crystal."], "in_general": "The harmonic frequencies at the zone centre of the primitive cell are calculated in the ground state's own method and magnetic order, for a metal or an insulator. They leave out the longitudinal shift, anharmonicity and the rest of the zone, so they can't show that a crystal is stable. Against 15 or more crystals' measurements, r²SCAN's and HSE06's highest frequency was typically 2 or 3% off, more if soft. Our DFT code gives the force constants, or VASP the forces on displaced atoms, from which our own scripts take them. The scripts impose the crystal's symmetry and the acoustic sum rule, and find the modes."}, "notes": ["VASP calculated the vibrations at Γ from displacements in LAK, for the relaxed crystal."], "values": {"lowest_optical_vibration_at_Γ_in_cm⁻¹": 199, "highest_vibration_at_Γ_without_the_longitudinal_shift_in_cm⁻¹": 199}, "structure": {"cell": {"a": 5.749}, "sites": [["Zn", "4a", 0, 0, 0], ["Se", "4c", 0.25, 0.25, 0.25]], "relaxed_in": "LAK", "starting_structure": "a measured one from the Crystallography Open Database"}, "notes_on_the_results": {"notes": ["Optical vibrations at Γ in cm⁻¹: 199 (×3). Its kinetic energy is 55% Zn and 45% Se. In a polar crystal these are the transverse frequencies.", "Each element's frequency in cm⁻¹, if one of its atoms moved in every primitive cell, all in step, with the other atoms held, as a root mean square over sites and directions: Zn 147 and Se 134. The root mean square of all the frequencies at Γ, with the three acoustic ones as zero, is 141 cm⁻¹."]}, "run_times": {"this_calculation": ["VASP, LAK forces in one displaced cell for Γ phonons, 4 runs (2 atoms, 7×7×7 k-mesh): 12 to 20 s each on 16 vCPUs (AMD EPYC), summing to 69 s."]}}